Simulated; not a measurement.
{"material": "amorphous SiO₂/largely crystalline HfO₂ with an oxide layer of 50% Ti and 50% U", "family": "dipole layers between amorphous silica and largely crystalline hafnia", "design": {"dopant": "U", "codopant": "Ti", "share": 50}, "added_cations_1e14_per_cm2": {"Ti": 3.63, "U": 3.63}, "method": "Learned potentials made this structure. NEP89 quenched the two films, and PET-MAD relaxed them, and then, with every mass set to 25 u, melted the middle of the stack at 5000 K, held it at 3200 K for 4.5 ps, cooled it to 1400 K in 9 ps and then to 100 K, and relaxed it. r²SCAN at 500 eV (PAW, Γ point, dipole correction) then relaxed it for up to 12 steps, towards 0.12 eV/Å. Atoms tagged 0 stayed where the potentials put them, and those tagged 2 moved as one body. The undoped stacks' and crystalline oxides' values were calculated beforehand in the DFT code, with the same PAW files. A threshold shift is the vacuum step of a blank, which is the same stack with a layer of HfO₂, less this stack's.", "check_against_measurements": "This method missed its check: for six elements, differences between mean shifts were 0.32 V off, where 0.25 was allowed and predicting no change gives 0.44. That supports a large change's direction, and not its size. The other quantities are unchecked. Measured with Ti alone, in other stacks: about +0.25 V for 1 nm of its oxide (Maeng et al., Applied Physics Letters 96, 082905, 2010). No measured shift was compared for U.", "limits": "There is no silicon channel, gate metal or fixed charge, and the layer was put at the interface by hand. The potentials have no explicit long-range electrostatics. PET-MAD's energies favour large dipoles more than r²SCAN's do, so it probably exaggerates differences between layers. The slab's free faces can set its gap. The melt's height is fixed by an assumed volume for each oxide, which the added thickness mostly repeats.", "note": "This is one small glass. Its step scatters from glass to glass by 0.6 to 1.2 V, depending on the layer, so only the mean of many is a prediction. A state's shares are as the DFT code divides it among the atoms, and another division would give other shares.", "zero_of_the_shifts": "The blank only adds HfO₂ to HfO₂, which should shift nothing, yet its vacuum step lies 0.26 ± 0.05 V from that of the stack with no layer, for an unknown cause. So the zero of these shifts is unsure by about that much, and those from the blank were mostly more negative than the measured ones. This layer's mean shift is negative from the blank and positive from the stack with no layer, so the calculation doesn't show which way it moves a threshold.", "threshold_shift_of_all_cells_V": {"mean": -0.193, "standard_error": 0.068, "cells": 116, "mean_from_the_stack_with_no_layer": 0.072}, "left_out_of_the_mean_because": "the gap was under 0.2 eV", "r2SCAN": {"vacuum_step_hafnia_less_silica_eV": -1.047, "slab_gap_eV": 0.031, "highest_filled_state_shares": {"Si": 0.05, "O": 0.94, "Hf": 0.0, "Ti": 0.0, "U": 0.0}, "lowest_empty_state_shares": {"Si": 0.0, "O": 0.11, "Hf": 0.0, "Ti": 0.0, "U": 0.88}, "threshold_shift_V": -0.58, "largest_force_left_eV_per_angstrom": 0.102, "dopants": {"Ti": {"effective_coordination_number": 4.26, "oxygen_bond_angstrom": 1.875, "share_of_its_oxygens_on_Si": 0.47, "share_of_its_oxygens_on_Hf": 0.47}, "U": {"effective_coordination_number": 4.66, "oxygen_bond_angstrom": 2.045, "share_of_its_oxygens_on_Si": 0.21, "share_of_its_oxygens_on_Hf": 0.63}}, "Si_O_Si_bridges": 41, "oxygens_on_one_Si": 14, "O_O_bonds": 0}, "structure_from_the_learned_potentials": {"cell_angstrom": [10.5, 10.5, 30.0], "elements": "Si Si O O Si O O Si O Si Si Si O O O O Si Si O O O O Si O O O O O Si O Si O O O O O Si O Si O Si O O O O O O O O O Si O Si Si Si Si O Si O O O O O Si Si O O O O O O Si O O O O O O Hf O O O O O Hf O O Hf O Hf O O Hf O O O Hf Hf O Hf Hf O O Hf O O O O Hf Hf O Hf Hf Hf O O O O Hf O O O O O O O Hf O Hf Hf O O Hf O O O O Hf Hf Hf O Hf O O Ti O U O O O O O O Ti O U O O O U O Ti O O O Ti O O O O U O", "tags": "1001111011100101110100101010010110101001110001111110100011100001001110101122122121122222211111211212222112122221212111122211111121222121212111221111111111111111111111111111", "positions_angstrom": [[6.098, 3.096, 12.282], [10.06, 7.42, 6.45], [2.42, 7.739, 7.588], [3.485, 8.297, 10.024], [7.893, 9.328, 17.56], [0.611, 3.566, 9.512], [6.628, 6.001, 9.815], [6.4, 3.985, 6.996], [6.218, 10.265, 10.667], [0.549, 1.132, 11.988], [8.883, 9.886, 13.432], [7.18, 6.887, 6.143], [9.618, 8.591, 7.502], [2.997, 8.661, 18.389], [2.889, 2.609, 8.512], [0.464, 8.984, 9.611], [10.196, 3.832, 10.798], [8.028, 5.313, 9.353], [6.654, 5.325, 6.054], [0.327, 5.07, 11.698], [2.307, 5.9, 5.792], [6.117, 7.909, 5.413], [5.461, 5.37, 10.733], [0.992, 3.598, 6.986], [4.397, 4.354, 10.037], [8.722, 7.001, 5.584], [9.809, 7.562, 11.54], [6.251, 1.048, 8.56], [8.091, 9.01, 7.866], [6.272, 4.657, 11.919], [3.432, 8.661, 8.438], [1.483, 0.55, 10.793], [10.029, 10.468, 12.477], [0.709, 1.144, 8.434], [6.259, 2.278, 10.933], [4.889, 4.062, 7.566], [10.086, 6.27, 12.52], [2.571, 5.163, 8.267], [4.986, 8.916, 6.038], [2.603, 7.625, 12.591], [1.33, 10.384, 9.293], [8.521, 1.172, 10.011], [0.806, 8.001, 5.546], [0.138, 6.085, 7.21], [6.625, 2.439, 6.415], [6.603, 9.289, 18.519], [8.713, 5.595, 13.149], [8.697, 4.27, 10.404], [10.226, 2.506, 11.705], [9.163, 6.53, 9.319], [3.837, 7.879, 11.556], [2.778, 10.134, 8.431], [9.608, 8.032, 9.948], [1.266, 2.675, 8.321], [3.678, 4.028, 8.632], [6.469, 0.862, 6.935], [4.591, 6.5, 11.387], [6.112, 9.85, 12.186], [8.409, 0.623, 14.438], [7.447, 4.266, 8.195], [7.717, 10.283, 6.879], [4.834, 8.659, 7.644], [3.55, 8.438, 5.351], [6.958, 1.094, 10.027], [1.484, 5.181, 7.041], [7.299, 7.582, 7.629], [1.492, 1.638, 13.229], [8.326, 8.982, 9.507], [9.431, 8.734, 14.399], [5.354, 0.035, 6.01], [4.845, 8.88, 12.336], [2.321, 7.546, 5.973], [8.027, 8.007, 16.615], [6.516, 5.01, 15.066], [3.564, 4.327, 24.598], [6.009, 7.822, 24.645], [4.28, 5.592, 19.514], [6.329, 6.07, 22.833], [7.446, 0.822, 23.113], [0.362, 7.863, 16.698], [3.608, 6.067, 22.637], [2.205, 0.601, 18.507], [10.079, 1.174, 20.607], [8.863, 9.569, 22.636], [7.447, 4.321, 23.119], [8.817, 7.822, 24.594], [3.563, 0.823, 24.588], [2.198, 7.819, 23.115], [6.004, 0.817, 24.638], [2.149, 6.064, 20.197], [6.869, 2.522, 19.14], [7.844, 2.837, 16.02], [2.863, 9.728, 20.368], [0.188, 6.49, 20.105], [8.811, 0.824, 24.59], [5.699, 4.764, 17.491], [4.53, 4.237, 14.617], [10.111, 6.07, 24.222], [2.556, 7.841, 21.032], [2.198, 4.321, 23.119], [4.862, 9.568, 24.217], [6.328, 2.572, 22.831], [1.083, 9.57, 22.835], [8.519, 2.506, 20.358], [0.754, 9.356, 19.847], [6.008, 4.317, 24.649], [3.478, 4.185, 16.455], [8.856, 2.575, 22.637], [4.86, 6.068, 24.225], [2.194, 0.822, 23.118], [3.607, 2.578, 22.639], [8.904, 5.966, 20.472], [7.449, 7.819, 23.119], [1.098, 2.598, 20.414], [1.079, 6.069, 22.828], [1.571, 2.336, 15.929], [7.638, 5.715, 18.795], [7.394, 4.325, 20.961], [9.337, 9.676, 20.543], [8.815, 4.327, 24.595], [3.611, 9.567, 22.632], [1.078, 2.57, 22.828], [2.177, 0.968, 21.076], [2.033, 6.015, 18.26], [2.365, 4.536, 14.109], [9.949, 3.385, 14.61], [1.006, 9.419, 17.844], [9.961, 3.899, 20.449], [10.11, 9.569, 24.224], [5.888, 4.339, 19.394], [0.759, 7.818, 24.645], [0.754, 0.822, 24.646], [4.86, 2.57, 24.224], [2.117, 4.242, 21.035], [0.758, 4.318, 24.645], [0.054, 0.272, 16.582], [3.567, 7.821, 24.587], [7.09, 6.105, 16.868], [10.109, 2.57, 24.222], [3.782, 5.874, 17.488], [7.625, 0.557, 20.708], [5.999, 0.631, 19.12], [6.334, 9.568, 22.825], [8.857, 6.072, 22.636], [1.229, 3.073, 14.312], [8.846, 5.673, 15.85], [6.42, 1.124, 15.048], [1.697, 3.139, 18.577], [4.669, 10.471, 20.265], [5.826, 0.642, 13.163], [7.552, 9.296, 12.72], [7.684, 0.333, 16.879], [7.22, 2.929, 13.5], [8.174, 4.399, 14.395], [4.657, 3.072, 13.038], [4.14, 9.026, 16.63], [2.538, 9.962, 16.192], [5.54, 9.655, 15.294], [4.392, 2.744, 18.932], [3.101, 2.199, 17.518], [8.279, 7.877, 20.864], [2.608, 6.545, 14.113], [2.947, 7.215, 15.849], [9.238, 9.455, 18.467], [4.964, 2.31, 15.584], [9.788, 7.32, 15.45], [9.393, 2.315, 18.308], [0.426, 6.607, 13.927], [5.325, 7.29, 17.027], [4.776, 0.531, 17.435], [9.464, 1.829, 16.438], [4.318, 6.11, 14.034]]}, "structure_after_r2SCAN": {"cell_angstrom": [10.5, 10.5, 30.0], "elements": "Si Si O O Si O O Si O Si Si Si O O O O Si Si O O O O Si O O O O O Si O Si O O O O O Si O Si O Si O O O O O O O O O Si O Si Si Si Si O Si O O O O O Si Si O O O O O O Si O O O O O O Hf O O O O O Hf O O Hf O Hf O O Hf O O O Hf Hf O Hf Hf O O Hf O O O O Hf Hf O Hf Hf Hf O O O O Hf O O O O O O O Hf O Hf Hf O O Hf O O O O Hf Hf Hf O Hf O O Ti O U O O O O O O Ti O U O O O U O Ti O O O Ti O O O O U O", "tags": "1001111011100101110100101010010110101001110001111110100011100001001110101122122121122222211111211212222112122221212111122211111121222121212111221111111111111111111111111111", "positions_angstrom": [[5.994, 3.034, 12.287], [10.06, 7.42, 6.45], [2.42, 7.739, 7.588], [3.471, 8.262, 10.014], [7.74, 9.232, 17.477], [0.609, 3.561, 9.516], [6.62, 5.972, 9.862], [6.4, 3.985, 6.996], [6.151, 10.213, 10.626], [0.522, 1.083, 11.982], [8.812, 9.853, 13.392], [7.18, 6.887, 6.143], [9.618, 8.591, 7.502], [2.783, 8.538, 18.314], [2.889, 2.609, 8.512], [0.456, 8.97, 9.599], [10.183, 3.813, 10.793], [8.014, 5.299, 9.366], [6.654, 5.325, 6.054], [0.279, 5.058, 11.703], [2.307, 5.9, 5.792], [6.117, 7.909, 5.413], [5.44, 5.336, 10.758], [0.992, 3.598, 6.986], [4.388, 4.326, 10.043], [8.722, 7.001, 5.584], [9.772, 7.556, 11.533], [6.251, 1.048, 8.56], [8.091, 9.01, 7.866], [6.218, 4.598, 11.954], [3.432, 8.661, 8.438], [1.462, 0.522, 10.791], [9.975, 10.44, 12.461], [0.709, 1.144, 8.434], [6.189, 2.234, 10.935], [4.889, 4.062, 7.566], [10.007, 6.252, 12.498], [2.571, 5.163, 8.267], [4.986, 8.916, 6.038], [2.529, 7.578, 12.562], [1.322, 10.373, 9.282], [8.471, 1.137, 10.12], [0.806, 8.001, 5.546], [0.138, 6.085, 7.21], [6.625, 2.439, 6.415], [6.422, 9.168, 18.396], [8.609, 5.602, 13.101], [8.681, 4.237, 10.404], [10.257, 2.504, 11.731], [9.144, 6.518, 9.315], [3.784, 7.826, 11.546], [2.778, 10.134, 8.431], [9.595, 8.025, 9.937], [1.266, 2.675, 8.321], [3.678, 4.028, 8.632], [6.469, 0.862, 6.935], [4.545, 6.448, 11.407], [6.054, 9.781, 12.14], [8.296, 0.589, 14.386], [7.447, 4.266, 8.195], [7.717, 10.283, 6.879], [4.834, 8.659, 7.644], [3.55, 8.438, 5.351], [6.911, 1.055, 10.043], [1.484, 5.181, 7.041], [7.299, 7.582, 7.629], [1.455, 1.545, 13.25], [8.317, 8.988, 9.504], [9.351, 8.707, 14.372], [5.354, 0.035, 6.01], [4.794, 8.82, 12.331], [2.321, 7.546, 5.973], [7.865, 7.916, 16.523], [6.368, 4.947, 15.013], [3.306, 4.169, 24.552], [5.752, 7.663, 24.6], [4.081, 5.51, 19.452], [6.071, 5.911, 22.788], [7.188, 0.663, 23.068], [0.192, 7.779, 16.662], [3.35, 5.908, 22.592], [2.016, 0.493, 18.415], [9.83, 1.021, 20.596], [8.605, 9.411, 22.591], [7.189, 4.162, 23.074], [8.559, 7.663, 24.548], [3.305, 0.664, 24.543], [1.94, 7.66, 23.069], [5.746, 0.659, 24.593], [1.931, 5.894, 20.158], [6.538, 2.397, 19.168], [7.738, 2.817, 16.043], [2.656, 9.558, 20.382], [-0.028, 6.331, 20.071], [8.553, 0.665, 24.544], [5.475, 4.713, 17.398], [4.389, 4.154, 14.599], [9.853, 5.911, 24.177], [2.315, 7.674, 20.985], [1.94, 4.162, 23.074], [4.605, 9.409, 24.171], [6.07, 2.413, 22.785], [0.825, 9.412, 22.79], [8.267, 2.37, 20.34], [0.567, 9.23, 19.806], [5.75, 4.158, 24.603], [3.264, 4.076, 16.414], [8.599, 2.416, 22.591], [4.602, 5.91, 24.179], [1.936, 0.663, 23.072], [3.35, 2.419, 22.593], [8.684, 5.833, 20.432], [7.191, 7.661, 23.073], [0.86, 2.438, 20.388], [0.821, 5.91, 22.782], [1.297, 2.342, 15.854], [7.431, 5.583, 18.715], [7.167, 4.211, 20.904], [9.138, 9.526, 20.521], [8.557, 4.169, 24.549], [3.353, 9.409, 22.587], [0.82, 2.412, 22.782], [1.942, 0.8, 21.019], [1.814, 5.855, 18.214], [2.238, 4.47, 14.059], [9.749, 3.313, 14.505], [0.788, 9.322, 17.833], [9.722, 3.726, 20.38], [9.852, 9.41, 24.178], [5.702, 4.281, 19.307], [0.501, 7.659, 24.599], [0.496, 0.663, 24.601], [4.602, 2.412, 24.178], [1.876, 4.071, 20.975], [0.5, 4.159, 24.6], [-0.113, 0.223, 16.573], [3.309, 7.662, 24.542], [6.903, 6.023, 16.796], [9.851, 2.412, 24.176], [3.552, 5.794, 17.441], [7.397, 0.378, 20.638], [5.831, 0.448, 19.142], [6.076, 9.41, 22.78], [8.599, 5.913, 22.591], [1.053, 3.049, 14.197], [8.688, 5.589, 15.797], [6.281, 1.046, 15.022], [1.407, 2.958, 18.498], [4.46, 10.289, 20.215], [5.766, 0.581, 13.116], [7.499, 9.245, 12.666], [7.577, 0.233, 16.786], [7.083, 2.848, 13.534], [8.057, 4.384, 14.338], [4.536, 3.022, 13.005], [3.987, 8.972, 16.619], [2.464, 9.945, 16.079], [5.405, 9.649, 15.259], [4.062, 2.754, 18.796], [2.852, 2.098, 17.424], [8.06, 7.736, 20.79], [2.483, 6.495, 14.073], [2.77, 7.18, 15.805], [9.06, 9.332, 18.421], [4.797, 2.203, 15.538], [9.627, 7.258, 15.408], [9.078, 2.111, 18.302], [0.324, 6.56, 13.918], [5.13, 7.243, 16.976], [4.612, 0.445, 17.434], [9.332, 1.793, 16.399], [4.194, 6.034, 14.048]]}, "run_times": ["melt and quench of 2 cells with the learned potential PET-MAD, 64 runs (172 atoms): 2,239 to 7,518 s each on 4 vCPUs (AMD EPYC, Intel Xeon).", "r²SCAN relaxation, 127 runs (172 atoms): 419 to 7,161 s each on 16 vCPUs (AMD EPYC, Intel Xeon).", "HSE06 single point, 3 runs (172 atoms): 728 to 854 s each on 16 vCPUs (AMD EPYC)."]}